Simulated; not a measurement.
{"formula": "Ba4Ga3Si", "space_group": "Pmm2", "property": "Bader charges", "method": {"name": "r²SCAN, with Bader's analysis of the density", "program": "our DFT code", "known_error": "In our tests on over 100 crystals, our DFT code's and VASP's mean charges of an element differed by 0.01 e in the median, and by about 0.3 e at most, in perchlorates, where our DFT code's match a calculation with all the electrons."}, "notes": ["Sites are numbered by element in the order of the structure's list, and are given only where an element's atoms differ by 0.05 e or more.", "A Bader charge is not an oxidation state: in a salt it's usually smaller, and in an alloy it also counts how the atoms share the space.", "Our own script averages the atoms' charges, and gives any maximum of the density on a bond between two like atoms of a non-metal or metalloid to those atoms.", "Electrons between the atoms, as in an electride, count as an atom's unless the density has a maximum there."], "caution": "The crystal's structure or ground state is in some doubt; see the notes after the results.", "values": {"mean_charges_e": {"Ba": 1.12, "Ga": -1.02, "Si": -1.42}, "charges_of_unlike_sites_e": {"Ga1": -1.09, "Ga2": -0.87, "Ga3": -1.09}, "mean_basin_volumes_Å3": {"Ba": 33.3, "Ga": 36.1, "Si": 37.3}}, "structure": {"cell": {"a": 4.419, "b": 4.926, "c": 12.806}, "sites": [["Ba", "1a", 0, 0, 0], ["Ba", "1b", 0, 0.5, 0.4952], ["Ba", "1c", 0.5, 0, 0.2687], ["Ba", "1d", 0.5, 0.5, 0.7861], ["Ga", "1a", 0, 0, 0.6962], ["Ga", "1b", 0, 0.5, 0.1925], ["Ga", "1c", 0.5, 0, 0.5844], ["Si", "1d", 0.5, 0.5, 0.0766]], "relaxed_in": "r²SCAN", "starting_structure": "a calculated one from the Alexandria database"}, "ground_state": {"method": "r²SCAN", "program": "our DFT code", "energy_above_hull_meV_per_atom": 35, "magnetic_order": "antiferromagnetic"}, "notes_on_the_results": {"notes": ["The remaining notes are on the crystal's structure and ground state.", "Only some starts reach its moments, and DFT often gives such a metal moments that the real one lacks, so this one's may not be real."]}, "run_times": {"this_property": ["Our DFT code, r²SCAN single point with Bader charges (16 atoms, 162 k-points, spin-polarised): 1.8 min on 16 vCPUs (AMD EPYC)."]}}